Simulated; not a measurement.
{"material": "amorphous Sb₂₇Ga₁₇Ge₆Te₅₀", "nominal_atomic_percent": {"Ga": 17.0, "Ge": 6.0, "Sb": 27.0, "Te": 50.0}, "how_its_cells_were_made": "A learned potential (a NEP) cooled 6 melts of about 100 atoms (starting temperature 1200 K) at 0.7 K/ps, under 0.3 GPa, and another, PET-MAD, annealed them. VASP, in r²SCAN+rVV10 without spin, then relaxed each glass's atoms and volume at 0 K. The melts were cooled under a load, which was chosen to bring six trial glasses near their measured densities. So fast a quench leaves more disorder than a real glass has, and the composition may really crystallise or unmix.", "cell": "Number 2 of 6. One cell's values scatter about the glass's.", "atoms_in_the_cell": {"Ga": 17, "Ge": 6, "Sb": 27, "Te": 50}, "structure": {"method": "A learned potential's quench, last relaxed in r²SCAN+rVV10 by our DFT code.", "cubic_cell_side_angstrom": 14.966, "positions_angstrom": {"Ga": [[8.66, 0.42, 10.95], [4.01, 11.29, 12.1], [6.69, 10.9, 9.44], [2.17, 9.13, 4.64], [11.25, 12.0, 9.88], [8.16, 13.6, 2.99], [4.1, 5.98, 3.93], [0.76, 4.37, 3.3], [11.6, 11.3, 2.33], [10.49, 8.45, 14.35], [14.43, 3.88, 14.57], [11.25, 12.84, 6.02], [7.01, 2.64, 13.25], [6.98, 3.64, 9.51], [11.2, 7.99, 10.2], [13.38, 5.8, 6.42], [12.8, 5.97, 2.35]], "Ge": [[5.59, 8.16, 6.37], [6.17, 3.94, 1.91], [3.05, 12.6, 8.35], [6.88, 6.18, 0.42], [11.88, 13.76, 2.35], [3.62, 3.93, 11.28]], "Sb": [[10.29, 6.81, 2.84], [7.06, 11.87, 5.94], [9.77, 4.34, 4.25], [7.84, 12.7, 11.26], [1.69, 10.33, 8.04], [13.12, 8.68, 13.81], [10.27, 11.75, 12.36], [0.64, 9.07, 11.46], [11.88, 14.45, 13.17], [2.77, 7.8, 9.89], [11.03, 0.69, 0.67], [14.93, 11.52, 10.07], [0.53, 0.48, 1.24], [0.85, 1.17, 12.32], [3.63, 1.25, 8.44], [14.17, 5.02, 10.46], [5.29, 9.96, 2.36], [1.01, 11.58, 2.26], [1.58, 13.1, 14.8], [10.2, 6.08, 8.61], [12.75, 14.23, 9.77], [10.33, 0.58, 8.87], [7.48, 5.08, 5.95], [2.9, 1.26, 2.68], [11.86, 3.75, 9.16], [3.67, 13.68, 3.89], [3.12, 3.72, 7.01]], "Te": [[5.18, 3.7, 4.85], [5.19, 9.28, 10.88], [12.47, 9.89, 8.91], [2.4, 13.08, 10.86], [12.25, 6.4, 12.03], [13.51, 3.37, 2.07], [11.14, 7.16, 6.2], [8.59, 14.27, 0.5], [14.39, 6.56, 0.24], [13.91, 12.6, 13.53], [6.32, 7.41, 3.7], [2.23, 10.0, 13.54], [4.44, 12.78, 1.33], [13.25, 2.31, 12.69], [6.28, 5.18, 12.9], [2.77, 5.19, 1.84], [14.25, 14.11, 3.44], [14.8, 6.84, 8.45], [5.51, 1.94, 0.25], [13.42, 13.85, 7.06], [6.27, 14.67, 4.59], [8.12, 2.73, 7.38], [6.1, 8.65, 14.84], [13.74, 9.93, 1.66], [5.59, 13.15, 8.48], [6.19, 1.53, 10.93], [4.46, 10.52, 5.6], [0.35, 10.68, 5.66], [10.28, 14.66, 4.32], [9.37, 9.01, 11.92], [1.32, 2.31, 4.83], [1.96, 3.07, 14.13], [1.48, 2.57, 9.84], [9.52, 2.1, 12.8], [11.49, 10.56, 4.84], [8.12, 5.7, 10.75], [2.05, 14.54, 6.9], [9.63, 6.02, 0.14], [5.87, 12.75, 13.25], [4.78, 5.05, 9.03], [8.53, 2.83, 2.28], [14.61, 6.6, 4.23], [2.39, 8.96, 2.07], [13.03, 3.26, 6.71], [9.72, 10.63, 0.58], [9.46, 12.95, 7.99], [2.83, 7.0, 6.01], [2.37, 6.14, 12.12], [8.0, 10.97, 3.4], [8.01, 9.58, 7.61]]}}, "density": {"method": "The volume that VASP's r²SCAN+rVV10 gave after the learned potential's quench.", "known_error": "It was about 4% under the measured density in 32 chalcogenide glasses and films.", "g_per_cm3": 5.59}, "thermal_conductivity": {"method": "Calculated by the harmonic theory of Allen and Feldman, in r²SCAN+rVV10 without spin, by our plane-wave PAW DFT code. That relaxed the cell's atoms again at its volume, to 0.003 eV/Å, and found its force constants by perturbation theory, at 420 eV and Γ. They were interpolated to 4×4×4 wavevectors, with the long-ranged forces of the Born charges. A mode's diffusivity sums its couplings to the others by the heat flux, and we gave that sum's delta function a Gaussian's standard deviation of 0.31 meV, which is four spacings of the lower half of the modes. The modes have Bose–Einstein statistics, and the structure is frozen at every temperature. Anharmonicity, the long free paths of sound waves, any electrons' heat and a film's interfaces are left out.", "known_error": "It usually reads low, and it failed its check on changes. For about 35 chalcogenide glasses and films at room temperature, it gave a median of about 0.75 of the measured value, and 0.6 to 1.15 for eight in ten. Most bulk selenides read about 0.7, as did Ge₂Sb₂Te₅, the best-measured film, while one laboratory's films and two Te-rich glasses mostly read high. It followed the changes among bulk Ge–Ga–Se glasses, but among like tellurides it did worse than assuming none. Other temperatures are unchecked, and many such glasses soften or crystallise below 600 K.", "at_300_k_w_per_m_k": 0.143, "along_x_y_and_z_at_300_k_w_per_m_k": [0.145, 0.125, 0.157], "by_temperature_w_per_m_k": {"100 K": 0.134, "150 K": 0.139, "200 K": 0.141, "250 K": 0.142, "300 K": 0.143, "400 K": 0.143, "500 K": 0.143, "600 K": 0.143}}, "dielectric_response": {"method": "Perturbation theory in r²SCAN+rVV10 by our DFT code, on one shifted k-point, with the ions' part from the harmonic modes at Γ. One soft mode can dominate that part in a cell.", "known_error": "These weren't checked against measurements, and defect levels in a quenched cell's gap can inflate them. In 99 chalcogenide cells the electronic constant was a median 6% above that of a method in VASP, and the static one 9%. In this cell, the program warned that the k-points may be too few for this response.", "electronic_dielectric_constant": 19.0, "static_dielectric_constant": 35.0, "mean_born_charges_e": {"Ga": 2.3, "Ge": 1.98, "Sb": 1.64, "Te": -1.9}}, "run_times": ["r²SCAN+rVV10 relaxation, perturbation theory with a field and Allen–Feldman sums in our DFT code (100 atoms): 3,931 s on 16 vCPUs (AMD EPYC)."]}